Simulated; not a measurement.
{"formula": "Ag2HgSnTe3S", "space_group": "Cm", "property": "a calculation that gave no result", "of": {"calculation": "a switching path"}, "method": {"name": "a switching path, for the crystal as relaxed in r²SCAN+rVV10", "program": "The DFT code for the ground state"}, "notes": ["The remaining notes are on the crystal's structure and ground state.", "The ground state's two gaps alone don't show whether spin–orbit coupling has inverted the bands.", "r²SCAN+rVV10 puts Cu's and Ag's filled d levels too high, so such a compound's gap is typically 0.6 to 1.1 eV too narrow, and can close."], "structure": {"cell": {"a": 8.739, "b": 8.94, "c": 7.628, "beta": 124.69}, "sites": [["Ag", "4b", 0, 0.219, 0], ["Hg", "2a", 0.5279, 0, 0.4713], ["Sn", "2a", 0.0243, 0, 0.4622], ["Te", "2a", 0.6351, 0, 0.1879], ["Te", "4b", 0.1214, 0.2446, 0.7298], ["S", "2a", 0.1451, 0, 0.2423]], "relaxed_in": "r²SCAN+rVV10", "starting_structure": "a calculated one from the Open Quantum Materials Database"}, "ground_state": {"method": "r²SCAN+rVV10", "program": "dft", "energy_above_hull_meV_per_atom": 46, "magnetic_order": "none"}, "notes_on_the_results": {"notes": ["The polarisation would be the change from a reference, a non-polar structure halfway to the reversed crystal, and each one that DFT was given couldn't be relaxed, or changed too far as it relaxed. The search found only far references, which take a large shear, or a shift of over 1.2 Å for some atom or 0.56 Å as a root mean square. A real crystal may well not switch by so long a route. Of three far references that were found, DFT was given only the nearest two."]}, "run_times": {"this_calculation": ["The learned potential PET-OMat, screening of polarisation-switching paths (8 atoms, 3 paths): 13 s on 4 vCPUs (Intel Xeon).", "r²SCAN+rVV10 relaxation, 7 runs (8 atoms): from 14 s (200 k-points, 5 steps) to 32 s (192 k-points, 11 steps) on 16 vCPUs (AMD EPYC), summing to 2.6 min.", "Together these used 42 vCPU-minutes."]}}